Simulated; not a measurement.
{"material": "amorphous SiO₂/largely crystalline HfO₂ with an oxide layer of 50% Ba and 50% V", "family": "dipole layers between amorphous silica and largely crystalline hafnia", "design": {"dopant": "Ba", "codopant": "V", "share": 50}, "added_cations_1e14_per_cm2": {"Ba": 3.63, "V": 3.63}, "method": "Learned potentials made this structure. NEP89 quenched the two films, and PET-MAD relaxed them, and then, with every mass set to 25 u, melted the middle of the stack at 5000 K, held it at 3200 K for 4.5 ps, cooled it to 1400 K in 9 ps and then to 100 K, and relaxed it. r²SCAN at 500 eV (PAW, Γ point, dipole correction) then relaxed it for up to 12 steps, towards 0.12 eV/Å. Atoms tagged 0 stayed where the potentials put them, and those tagged 2 moved as one body. The undoped stacks' and crystalline oxides' values were calculated beforehand in the DFT code, with the same PAW files. A threshold shift is the vacuum step of a blank, which is the same stack with a layer of HfO₂, less this stack's.", "check_against_measurements": "This method missed its check: for six elements, differences between mean shifts were 0.32 V off, where 0.25 was allowed and predicting no change gives 0.44. That supports a large change's direction, and not its size. The other quantities are unchecked. No measured shift was compared for Ba. No measured shift was compared for V.", "limits": "There is no silicon channel, gate metal or fixed charge, and the layer was put at the interface by hand. The potentials have no explicit long-range electrostatics. PET-MAD's energies favour large dipoles more than r²SCAN's do, so it probably exaggerates differences between layers. The slab's free faces can set its gap. The melt's height is fixed by an assumed volume for each oxide, which the added thickness mostly repeats.", "note": "This is one small glass. Its step scatters from glass to glass by 0.6 to 1.2 V, depending on the layer, so only the mean of many is a prediction. A state's shares are as the DFT code divides it among the atoms, and another division would give other shares.", "zero_of_the_shifts": "The blank only adds HfO₂ to HfO₂, which should shift nothing, yet its vacuum step lies 0.26 ± 0.05 V from that of the stack with no layer, for an unknown cause. So the zero of these shifts is unsure by about that much, and those from the blank were mostly more negative than the measured ones.", "threshold_shift_of_all_cells_V": {"mean": -0.621, "standard_error": 0.083, "cells": 127, "mean_from_the_stack_with_no_layer": -0.362}, "r2SCAN": {"vacuum_step_hafnia_less_silica_eV": 0.417, "slab_gap_eV": 1.863, "highest_filled_state_shares": {"O": 0.95, "Si": 0.0, "Hf": 0.04, "Ba": 0.0, "V": 0.0}, "lowest_empty_state_shares": {"O": 0.28, "Si": 0.02, "Hf": 0.0, "Ba": 0.0, "V": 0.7}, "threshold_shift_V": -2.057, "largest_force_left_eV_per_angstrom": 0.066, "dopants": {"Ba": {"effective_coordination_number": 6.18, "oxygen_bond_angstrom": 2.74, "share_of_its_oxygens_on_Si": 0.41, "share_of_its_oxygens_on_Hf": 0.45}, "V": {"effective_coordination_number": 3.79, "oxygen_bond_angstrom": 1.711, "share_of_its_oxygens_on_Si": 0.25, "share_of_its_oxygens_on_Hf": 0.38}}, "Si_O_Si_bridges": 43, "oxygens_on_one_Si": 10, "O_O_bonds": 0}, "HSE06_on_that_structure": {"vacuum_step_hafnia_less_silica_eV": 0.38, "slab_gap_eV": 3.088}, "structure_from_the_learned_potentials": {"cell_angstrom": [10.5, 10.5, 30.0], "elements": "O O Si O Si O Si O O O O Si O Si O O Si O O O O O O Si O O O O Si O O O Si Si Si O O Si O O Si O Si O O Si Si O O Si O Si Si O Si Si O O O O O O O O O O O Si O O Si Si O O Hf Hf O O O Hf Hf O O O O Hf Hf O Hf O Hf Hf O O O O O O O Hf Hf O O O O O O O O O Hf Hf O O O Hf Hf O O Hf O Hf O O O O Hf O Hf Hf O Hf Hf O O O O O Hf O Hf O O O O Ba O O O Ba O V O V O O O O Ba Ba O V O O O V", "tags": "0000110011101101010100000011000010000101101100111010111101000110010010101112212211121221222121112122111121111221121212222122211122211222121212211111111111111111111111", "positions_angstrom": [[2.664, 7.051, 7.577], [5.564, 3.476, 8.048], [6.219, 0.589, 7.078], [2.446, 10.055, 8.988], [5.946, 2.811, 11.133], [6.109, 1.223, 10.678], [6.163, 3.412, 6.547], [1.375, 8.033, 5.544], [10.002, 0.24, 12.553], [6.445, 6.568, 9.966], [7.73, 7.29, 12.839], [8.824, 4.387, 7.366], [5.317, 6.301, 12.343], [0.999, 0.234, 15.754], [7.292, 1.156, 8.19], [9.944, 2.859, 12.616], [5.41, 6.345, 6.054], [3.977, 7.111, 9.951], [6.736, 7.254, 5.745], [8.827, 1.121, 10.306], [0.376, 8.959, 7.795], [8.032, 5.595, 8.045], [9.531, 3.603, 8.606], [0.558, 3.048, 8.628], [3.46, 4.846, 8.626], [6.916, 9.828, 6.343], [5.984, 3.1, 12.727], [7.27, 3.222, 10.229], [0.179, 8.973, 6.197], [4.008, 6.889, 5.36], [3.392, 2.081, 8.648], [5.607, 4.732, 5.73], [0.709, 3.521, 11.699], [7.649, 8.38, 6.536], [3.836, 6.4, 8.504], [9.908, 4.815, 6.225], [5.872, 1.86, 6.081], [9.507, 10.389, 11.058], [5.21, 6.528, 7.653], [1.313, 7.645, 9.898], [9.727, 1.492, 13.509], [7.77, 8.082, 8.146], [5.276, 7.147, 10.903], [8.896, 6.866, 10.285], [9.162, 8.438, 5.898], [3.307, 0.58, 8.026], [7.783, 6.775, 9.096], [10.271, 7.601, 12.337], [1.88, 3.532, 12.749], [0.934, 4.253, 6.119], [10.052, 5.221, 18.915], [4.21, 3.451, 8.912], [7.424, 1.636, 9.733], [0.93, 9.256, 15.034], [1.149, 9.116, 9.191], [6.12, 7.643, 13.06], [0.987, 2.714, 5.498], [4.609, 3.491, 10.51], [1.383, 4.032, 7.649], [1.86, 5.415, 5.486], [4.829, 0.07, 7.774], [0.96, 2.879, 10.201], [0.281, 9.944, 10.241], [2.594, 0.757, 6.571], [7.766, 3.491, 6.566], [0.267, 1.384, 14.769], [0.278, 0.039, 5.69], [2.464, 6.873, 5.957], [5.658, 8.528, 11.699], [0.528, 1.597, 7.879], [8.775, 7.709, 11.681], [1.073, 1.298, 6.35], [4.889, 3.437, 20.964], [2.534, 7.327, 20.177], [8.785, 5.307, 20.526], [2.459, 8.763, 24.219], [0.988, 8.766, 22.826], [4.478, 2.147, 18.652], [8.959, 8.774, 22.619], [2.46, 1.761, 24.219], [8.782, 8.691, 20.432], [10.124, 0.086, 20.914], [2.366, 6.66, 15.052], [1.313, 0.014, 24.64], [7.625, 3.601, 20.479], [2.46, 5.259, 24.217], [10.376, 3.512, 23.104], [9.925, 1.891, 19.108], [7.713, 5.265, 24.203], [3.758, 7.012, 24.589], [5.122, 7.014, 23.114], [3.461, 1.69, 20.409], [3.756, 0.012, 24.594], [7.253, 4.174, 17.767], [10.275, 6.911, 20.969], [4.76, 0.155, 21.053], [8.959, 1.764, 22.621], [6.353, 10.443, 17.002], [0.991, 5.262, 22.82], [5.12, 0.013, 23.116], [3.622, 5.334, 20.424], [2.529, 0.618, 16.049], [2.063, 5.169, 19.011], [2.375, 3.405, 20.771], [3.705, 8.767, 22.633], [10.301, 6.834, 15.856], [7.779, 6.971, 20.301], [0.127, 0.086, 17.089], [5.529, 5.044, 15.779], [6.235, 8.765, 22.82], [5.124, 3.513, 23.113], [0.869, 3.533, 19.443], [2.531, 3.62, 16.135], [6.237, 1.762, 22.827], [10.163, 3.611, 21.038], [10.378, 7.014, 23.102], [3.931, 8.822, 20.542], [9.01, 7.017, 24.572], [6.567, 0.012, 24.638], [7.712, 8.765, 24.205], [8.963, 5.266, 22.618], [3.513, 2.158, 16.807], [1.312, 3.514, 24.64], [9.008, 0.016, 24.582], [3.709, 1.76, 22.633], [1.845, 7.753, 17.428], [0.644, 0.208, 19.088], [10.416, 8.726, 19.106], [7.714, 1.762, 24.209], [10.374, 0.016, 23.106], [3.757, 3.509, 24.589], [6.738, 2.685, 14.516], [8.513, 1.617, 20.531], [6.237, 5.265, 22.819], [6.568, 3.517, 24.634], [1.315, 7.011, 24.635], [7.59, 10.296, 20.682], [9.008, 3.515, 24.575], [0.878, 6.897, 19.179], [3.709, 5.26, 22.633], [6.009, 3.428, 19.232], [0.991, 1.765, 22.824], [6.569, 7.016, 24.633], [4.825, 7.007, 21.04], [5.185, 9.125, 18.951], [8.355, 8.964, 15.9], [2.435, 10.311, 20.05], [5.831, 8.051, 14.535], [2.294, 6.591, 12.226], [4.66, 7.381, 16.892], [7.942, 9.181, 18.472], [6.585, 10.224, 18.614], [8.419, 9.214, 11.228], [7.099, 5.109, 16.36], [6.971, 1.512, 19.069], [1.951, 1.905, 18.663], [7.989, 4.139, 15.103], [5.158, 2.272, 15.559], [3.775, 4.715, 13.758], [0.383, 4.346, 15.119], [8.216, 1.404, 14.126], [1.254, 7.644, 15.815], [4.883, 5.106, 18.929], [7.408, 6.705, 16.685], [0.3, 5.077, 11.287], [0.962, 6.704, 11.366]]}, "structure_after_r2SCAN": {"cell_angstrom": [10.5, 10.5, 30.0], "elements": "O O Si O Si O Si O O O O Si O Si O O Si O O O O O O Si O O O O Si O O O Si Si Si O O Si O O Si O Si O O Si Si O O Si O Si Si O Si Si O O O O O O O O O O O Si O O Si Si O O Hf Hf O O O Hf Hf O O O O Hf Hf O Hf O Hf Hf O O O O O O O Hf Hf O O O O O O O O O Hf Hf O O O Hf Hf O O Hf O Hf O O O O Hf O Hf Hf O Hf Hf O O O O O Hf O Hf O O O O Ba O O O Ba O V O V O O O O Ba Ba O V O O O V", "tags": "0000110011101101010100000011000010000101101100111010111101000110010010101112212211121221222121112122111121111221121212222122211122211222121212211111111111111111111111", "positions_angstrom": [[2.664, 7.051, 7.577], [5.564, 3.476, 8.048], [6.219, 0.589, 7.078], [2.446, 10.055, 8.988], [6.024, 2.89, 11.099], [6.186, 1.284, 10.704], [6.163, 3.412, 6.547], [1.375, 8.033, 5.544], [10.052, 0.408, 12.52], [6.431, 6.531, 9.95], [7.699, 7.378, 12.804], [8.824, 4.387, 7.366], [5.271, 6.543, 12.346], [1.311, 0.612, 15.458], [7.292, 1.156, 8.19], [9.934, 3.033, 12.42], [5.41, 6.345, 6.054], [3.982, 7.156, 9.92], [6.736, 7.254, 5.745], [8.886, 1.169, 10.237], [0.376, 8.959, 7.795], [8.032, 5.595, 8.045], [9.531, 3.603, 8.606], [0.558, 3.048, 8.628], [3.46, 4.846, 8.626], [6.916, 9.828, 6.343], [6.164, 3.269, 12.654], [7.307, 3.273, 10.127], [0.179, 8.973, 6.197], [4.008, 6.889, 5.36], [3.392, 2.081, 8.648], [5.607, 4.732, 5.73], [0.738, 3.648, 11.594], [7.649, 8.38, 6.536], [3.836, 6.4, 8.504], [9.908, 4.815, 6.225], [5.872, 1.86, 6.081], [9.549, 10.472, 11.06], [5.21, 6.528, 7.653], [1.337, 7.669, 9.846], [9.841, 1.732, 13.402], [7.77, 8.082, 8.146], [5.296, 7.245, 10.85], [8.878, 6.948, 10.278], [9.162, 8.438, 5.898], [3.307, 0.58, 8.026], [7.772, 6.775, 9.099], [10.272, 7.607, 12.332], [1.884, 3.739, 12.654], [0.934, 4.253, 6.119], [10.38, 5.761, 18.562], [4.21, 3.451, 8.912], [7.464, 1.672, 9.714], [1.249, 9.656, 14.705], [1.144, 9.141, 9.187], [6.121, 7.902, 12.965], [0.987, 2.714, 5.498], [4.644, 3.504, 10.498], [1.383, 4.032, 7.649], [1.86, 5.415, 5.486], [4.829, 0.07, 7.774], [1.031, 2.893, 10.162], [0.307, 9.961, 10.258], [2.594, 0.757, 6.571], [7.766, 3.491, 6.566], [0.518, 1.743, 14.516], [0.278, 0.039, 5.69], [2.464, 6.873, 5.957], [5.75, 8.669, 11.499], [0.528, 1.597, 7.879], [8.777, 7.775, 11.686], [1.073, 1.298, 6.35], [5.197, 4.035, 20.623], [2.868, 7.913, 19.79], [9.11, 5.87, 20.186], [2.776, 9.34, 23.868], [1.306, 9.343, 22.474], [4.799, 2.656, 18.383], [9.276, 9.351, 22.267], [2.778, 2.338, 23.867], [9.085, 9.232, 20.091], [10.434, 0.666, 20.571], [2.622, 6.981, 14.787], [1.63, 0.591, 24.288], [7.935, 4.187, 20.132], [2.777, 5.836, 23.865], [10.694, 4.089, 22.752], [10.258, 2.45, 18.731], [8.031, 5.842, 23.852], [4.075, 7.589, 24.238], [5.44, 7.591, 22.762], [3.774, 2.231, 20.121], [4.074, 0.589, 24.243], [7.531, 4.709, 17.411], [10.593, 7.462, 20.617], [5.097, 0.722, 20.696], [9.277, 2.341, 22.27], [6.822, 11.139, 16.694], [1.309, 5.839, 22.469], [5.438, 0.59, 22.764], [3.948, 5.901, 20.091], [2.828, 1.034, 15.741], [2.393, 5.734, 18.695], [2.68, 3.955, 20.424], [4.022, 9.344, 22.282], [10.576, 7.273, 15.606], [8.087, 7.519, 19.956], [0.443, 0.501, 16.796], [5.849, 5.444, 15.36], [6.552, 9.342, 22.468], [5.441, 4.09, 22.762], [1.193, 4.091, 19.104], [2.694, 4.048, 15.958], [6.554, 2.339, 22.475], [10.465, 4.15, 20.676], [10.696, 7.591, 22.75], [4.266, 9.388, 20.189], [9.327, 7.594, 24.22], [6.884, 0.588, 24.286], [8.029, 9.342, 23.854], [9.28, 5.842, 22.267], [3.667, 2.582, 16.651], [1.63, 4.091, 24.288], [9.326, 0.593, 24.23], [4.026, 2.337, 22.281], [2.148, 8.258, 17.084], [0.955, 0.73, 18.786], [10.722, 9.27, 18.792], [8.032, 2.339, 23.858], [10.692, 0.593, 22.755], [4.074, 4.086, 24.238], [6.954, 2.985, 14.46], [8.856, 2.222, 20.175], [6.554, 5.842, 22.468], [6.885, 4.094, 24.283], [1.633, 7.588, 24.283], [7.911, 10.876, 20.258], [9.325, 4.092, 24.223], [1.194, 7.448, 18.842], [4.026, 5.836, 22.281], [6.312, 3.973, 18.911], [1.308, 2.342, 22.473], [6.886, 7.592, 24.281], [5.148, 7.578, 20.668], [5.476, 9.741, 18.544], [8.65, 9.48, 15.651], [2.751, 10.862, 19.729], [5.839, 8.524, 14.354], [2.272, 6.588, 12.155], [4.897, 7.7, 16.722], [8.202, 9.647, 18.147], [6.924, 10.804, 18.314], [8.471, 9.303, 11.277], [7.409, 5.562, 15.958], [7.322, 2.121, 18.733], [2.266, 2.419, 18.332], [8.286, 4.454, 14.806], [5.304, 2.729, 15.409], [3.902, 4.765, 13.665], [0.508, 4.742, 14.974], [8.384, 1.627, 14.116], [1.548, 8.042, 15.49], [5.182, 5.656, 18.561], [7.724, 7.165, 16.212], [0.304, 5.156, 11.056], [0.951, 6.755, 11.304]]}, "run_times": ["melt and quench of 2 cells with the learned potential PET-MAD, 64 runs (166 atoms): 2,913 to 5,235 s each on 4 vCPUs (AMD EPYC, Intel Xeon).", "r²SCAN relaxation, 128 runs (166 atoms): 122 to 1,188 s each on 16 vCPUs (AMD EPYC, Intel Xeon).", "HSE06 single point, 4 runs (166 atoms): 581 to 1,053 s each on 16 vCPUs (AMD EPYC)."]}